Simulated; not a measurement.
{"formula": "CoSn4", "space_group": "P3_121", "property": "Mössbauer parameters", "of": {"nucleus": "119Sn"}, "method": {"name": "r²SCAN", "program": "dft", "known_error": "In our tests its isomer shifts missed 27 measured ones by 0.12 mm/s on average, and its splittings were typically a quarter off, and too large for tin(II)."}, "notes": ["The parameters are for atoms at rest. Velocities are for the γ ray of 23.87 keV. The splitting has the sign of eQVzz, for the excited level's tabulated quadrupole moment Q of −132 mb (Stone, IAEA, INDC(NDS)-0833, 2021). A site's number counts its element's sites in the structure's order.", "The isomer shift is against CaSnO₃ or SnO₂, from the density at the nucleus by a straight line that is fitted to the measured shifts of 27 sites. How well it ranks similar crystals hasn't been tested.", "Spin–orbit coupling is left out, which can move the gradients at and beside Sn. In our tests it moved some heavy elements' by next to nothing, and Bi's in Bi₂Se₃ by over half.", "The remaining notes are on the crystal's structure and ground state.", "r²SCAN puts the magnetic metals Cr, Fe and Co too low in energy beside many of their compounds, so one that has been made can seem unstable, most of all where that element is among its competing phases. r²SCAN puts grey tin, the reference for Sn, about 0.1 eV per atom too far below white tin, the metal (against the real difference in Mehl et al., arXiv:2010.07168). So a metal's formation energy can be about 0.1 eV too high for each Sn atom, as our fit to measured intermetallics also finds, with a wide scatter. That changes its energy above the hull only where elemental Sn is a competing phase."], "caution": "The crystal's structure or ground state is in some doubt; see the notes after the results.", "structure": {"cell": {"a": 6.728, "c": 8.508}, "sites": [["Co", "3a", 0.3123, 0, "1/3"], ["Sn", "3b", 0.0812, 0, "5/6"], ["Sn", "3b", 0.6311, 0, "5/6"], ["Sn", "6c", 0.2453, 0.5021, 0.9232]], "relaxed_in": "r²SCAN", "starting_structure": "a guess, made by putting other elements into another crystal's structure, and relaxing or resizing it with learned potentials"}, "values": {"sites": {"Sn1": {"isomer_shift_mm_per_s": 2.44, "quadrupole_splitting_mm_per_s": -0.29, "Vzz_1e21_V_per_m2": 3.25, "asymmetry": 0.6, "Vzz_axis": "at 87° to its shortest bond (to Co)"}, "Sn2": {"isomer_shift_mm_per_s": 2.21, "quadrupole_splitting_mm_per_s": 0.68, "Vzz_1e21_V_per_m2": -8.15, "asymmetry": 0.26, "Vzz_axis": "at 32° to its shortest bond (to Co)"}, "Sn3": {"isomer_shift_mm_per_s": 2.33, "quadrupole_splitting_mm_per_s": -1.72, "Vzz_1e21_V_per_m2": 19.1, "asymmetry": 0.74, "Vzz_axis": "at 83° to its shortest bond (to Co)"}}, "mean_isomer_shift_mm_per_s": 2.33}, "ground_state": {"method": "r²SCAN", "program": "dft", "energy_above_hull_meV_per_atom": 105, "magnetic_order": "none"}, "notes_on_the_results": {"notes": ["By Löwdin's projections, Sn1's valence shell holds 1.53 s and 2.50 p electrons, of which the p orbital along the axis of Vzz holds 0.78 electrons, and the two across it 0.86 each on average; Sn2's valence shell holds 1.50 s and 2.59 p electrons, of which the p orbital along the axis of Vzz holds 0.94 electrons, and the two across it 0.83 each on average; Sn3's valence shell holds 1.54 s and 2.48 p electrons, of which the p orbital along the axis of Vzz holds 0.69 electrons, and the two across it 0.90 each on average. These counts move charge from anions to cations, so they compare only between sites with like neighbours, and to about 0.03 electron. In our tests such counts followed large changes of a gradient, but not always those of about 10%. In a few test crystals an s electron was worth about +3.6 mm/s of shift, and a p electron −0.4.", "The remaining notes are on the crystal's structure and ground state.", "Another structure of this formula, one built by analogy with a form of RhSn₄, in space group I4_1/acd, lies 18 meV per atom below the crystal."]}, "run_times": {"this_property": ["r²SCAN single point with electric field gradients, 2 runs (15 atoms): 19 s (288 k-points) and 50 s (800 k-points) on 16 vCPUs (AMD EPYC).", "r²SCAN single point (15 atoms, 288 k-points): 25 s on 16 vCPUs (AMD EPYC).", "Together these used 25 vCPU-minutes."]}}